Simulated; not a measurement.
{"formula": "La5PTe5", "space_group": "C2/m", "property": "plasma frequency and Fermi velocity", "method": {"name": "r²SCAN+rVV10", "program": "The DFT code and BoltzTraP2 26.3.1", "known_error": "In our tests on 28 metals, its plasma frequencies missed the measured ones by 13% in the median and were mostly too high, most of all in the magnets Fe and FeSn, at 1.7 and 2.6 times the measured."}, "notes": ["BoltzTraP2 interpolated the bands from 164 irreducible k-points. The sums over the Fermi surface are at 300 K, without spin–orbit coupling. The plasma frequency is Drude's, unscreened. All electrons are taken to have one mean free path λ, which isn't calculated. Correlations that make electrons heavier are left out."], "structure": {"cell": {"a": 14.299, "b": 6.378, "c": 8.958, "beta": 108.67}, "sites": [["La", "2a", 0, 0, 0], ["La", "4i", 0.3437, 0, 0.682], ["La", "4i", 0.3446, 0, 0.1598], ["P", "2b", 0, 0.5, 0], ["Te", "2d", 0, 0.5, 0.5], ["Te", "4i", 0.1638, 0, 0.8253], ["Te", "4i", 0.1714, 0, 0.3356]], "relaxed_in": "r²SCAN+rVV10", "starting_structure": "a calculated one from the Alexandria database"}, "values": {"plasma_frequency_eV": 2.82, "rms_fermi_velocity_1e5_m_per_s": 5.18, "resistivity_times_mean_free_path_1e-16_ohm_m2": 33.2, "lowest_plasma_frequency_eV": 2.45, "highest_plasma_frequency_eV": 3.2, "resistivity_times_mean_free_path_along_best_axis_1e-16_ohm_m2": 27.1, "resistivity_times_mean_free_path_along_worst_axis_1e-16_ohm_m2": 40.4}, "ground_state": {"method": "r²SCAN+rVV10", "program": "dft", "energy_above_hull_meV_per_atom": 49, "magnetic_order": "none"}, "notes_on_the_results": {"notes": ["The plasma frequency is 3.20 eV along b, 2.76 at 17° from [101] and 2.45 at 10° from [10−1], with a root mean square of 2.82. On their own k-mesh, these sums have 0.40 states per eV and atom at the Fermi level.", "The resistivity times λ is 27.1 × 10⁻¹⁶ Ω m² along b, 34.8 at 19° from [101] and 40.4 at 8° from [10−1], with a harmonic mean of 33.2."]}, "run_times": {"this_property": ["r²SCAN+rVV10 single point with band energies, 3 runs (11 atoms, 135 k-points): from 19 s (bands at 69 k-points) to 37 s (bands at 320 k-points) on 16 vCPUs (AMD EPYC), summing to 76 s.", "BoltzTraP2, band interpolation and Boltzmann transport, 2 runs (11 atoms, 5 bands): 2 s (69 irreducible k-points) and 2 s (164 irreducible k-points) on 4 vCPUs (Intel Xeon).", "Together these used 21 vCPU-minutes."]}}